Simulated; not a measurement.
{"formula": "Sr5In2As6", "space_group": "Pbam", "property": "electric field gradients and quadrupole couplings", "method": {"name": "r²SCAN+rVV10", "program": "dft", "known_error": "In our tests on 74 crystals, 83 quadrupole couplings of various elements lay typically 10% from the measured ones, and within 25% four times in five, though small ones can be far off."}, "notes": ["The gradients are for atoms at rest. Vzz is the tensor's principal value of largest size. A coupling is the size of eQVzz/h, for the isotope's tabulated quadrupole moment Q (Stone, IAEA, INDC(NDS)-0833, 2021). A site's number counts its element's sites in the structure's order.", "Spin–orbit coupling is left out, which can move the gradients at and beside In. In our tests it moved some heavy elements' by next to nothing, and Bi's in Bi₂Se₃ by over half."], "caution": "The crystal's structure or ground state is in some doubt; see the notes after the results.", "values": {"sites": {"Sr1": {"Vzz_1e21_V_per_m2": 2.24, "asymmetry": 0.4, "isotope": "87Sr", "quadrupole_coupling_size_MHz": 16.6, "highest_NQR_line_MHz": 2.72}, "Sr2": {"Vzz_1e21_V_per_m2": 1.73, "asymmetry": 0.78, "isotope": "87Sr", "quadrupole_coupling_size_MHz": 12.8, "highest_NQR_line_MHz": 2.02}, "Sr3": {"Vzz_1e21_V_per_m2": 3.85, "asymmetry": 0.35, "isotope": "87Sr", "quadrupole_coupling_size_MHz": 28.4, "highest_NQR_line_MHz": 4.69}, "In": {"Vzz_1e21_V_per_m2": 11.2, "asymmetry": 0.09, "isotope": "115In", "quadrupole_coupling_size_MHz": 209, "highest_NQR_line_MHz": 34.8}, "As1": {"Vzz_1e21_V_per_m2": -19.7, "asymmetry": 0.54, "Vzz_axis": "at 84° to its shortest bond (to In)", "isotope": "75As", "quadrupole_coupling_size_MHz": 148, "highest_NQR_line_MHz": 77.6}, "As2": {"Vzz_1e21_V_per_m2": 28.2, "asymmetry": 0.72, "Vzz_axis": "along b (towards a neighbouring As)", "isotope": "75As", "quadrupole_coupling_size_MHz": 212, "highest_NQR_line_MHz": 115}, "As3": {"Vzz_1e21_V_per_m2": 15.8, "asymmetry": 0.35, "Vzz_axis": "towards a neighbouring In", "isotope": "75As", "quadrupole_coupling_size_MHz": 119, "highest_NQR_line_MHz": 60.8}}}, "structure": {"cell": {"a": 12.029, "b": 13.931, "c": 4.386}, "sites": [["Sr", "2a", 0, 0, 0], ["Sr", "4g", 0.0862, 0.2532, 0], ["Sr", "4g", 0.1758, 0.5145, 0], ["In", "4h", 0.1714, 0.7147, 0.5], ["As", "4g", 0.1623, 0.8224, 0], ["As", "4h", 0.0192, 0.4115, 0.5], ["As", "4h", 0.154, 0.0991, 0.5]], "relaxed_in": "r²SCAN+rVV10", "starting_structure": "a calculated one from the Alexandria database"}, "ground_state": {"method": "r²SCAN+rVV10", "program": "dft", "energy_above_hull_meV_per_atom": 0, "magnetic_order": "none"}, "notes_on_the_results": {"notes": ["By Löwdin's projections, As1's p orbital along the axis of Vzz holds 1.48 electrons, and the two across it 1.19 each on average; As2's p orbital along the axis of Vzz holds 0.95 electrons, and the two across it 1.40 each on average; As3's p orbital along the axis of Vzz holds 1.16 electrons, and the two across it 1.41 each on average. These counts move charge from anions to cations, so they compare only between sites with like neighbours, and to about 0.03 electron. In our tests such counts followed large changes of a gradient, but not always those of about 10%.", "The remaining notes are on the crystal's structure and ground state.", "In r²SCAN+rVV10, a gap as narrow as this crystal's is often half the real one, or less."]}, "run_times": {"this_property": ["r²SCAN+rVV10 single point with electric field gradients (26 atoms, 81 k-points): 24 s on 16 vCPUs (AMD EPYC).", "r²SCAN+rVV10 single point (26 atoms, 81 k-points): 36 s on 16 vCPUs (AMD EPYC).", "Together these used 16 vCPU-minutes."]}}